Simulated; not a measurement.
{"formula": "KCrBrCl2", "space_group": "P4/mmm", "property": "magnetic ground state among collinear orders", "method": {"name": "r²SCAN+U+rVV10 (U = 1 eV on Cr)", "program": "dft", "known_error": "On oxides and halides with a U in our tests, it told rightly whether a magnet has a net moment or is an antiferromagnet in 158 of 184, missed measured ordered moments by 0.3 μB on average, and gave an order to 10 of 11 that really have none. Its competing phases and elements may have used any of our builds. Put on one zero, their energies agreed within 0.13 meV per atom in nine of ten, but about one magnetic run in fifty ended in another state."}, "notes": ["The moments are spins alone, and a site's is that within a sphere whose radius is about 0.4 of its atom's shortest bond.", "The polarisation is averaged over about 0.1 eV."], "caution": "Some of these results are doubtful; see the notes after them.", "structure": {"cell": {"a": 4.894, "c": 5.289}, "sites": [["K", "1a", 0, 0, 0], ["Cr", "1d", 0.5, 0.5, 0.5], ["Br", "1c", 0.5, 0.5, 0], ["Cl", "2e", 0, 0.5, 0.5]], "relaxed_in": "r²SCAN+U+rVV10 (U = 1 eV on Cr)", "starting_structure": "a calculated one from the Alexandria database"}, "values": {"magnetic_order": "ferromagnetic", "kind_of_order_is_decided_in_this_method": true, "net_moment_μB_per_formula_unit": 4.0, "magnetisation_T": 0.37, "site_moments_μB": {"Cr": 3.54}, "spin_polarisation_at_fermi_level_percent": 100, "whole_band_gap_of_the_insulating_spin_eV": 5.06, "list_of_orders": [{"order": "parallel spins", "energy_meV_per_magnetic_atom": 0}, {"order": "spins opposed in 1/4 of the Cr–Cr pairs at 4.90 Å and none at 5.27 Å", "energy_meV_per_magnetic_atom": 43}, {"order": "spins opposed in half of the Cr–Cr pairs at 4.90 Å and none at 5.27 Å", "energy_meV_per_magnetic_atom": 95}, {"order": "spins opposed in none of the Cr–Cr pairs at 4.90 Å and all at 5.27 Å", "energy_meV_per_magnetic_atom": 111}, {"order": "spins opposed in all of the Cr–Cr pairs at 4.90 Å and all at 5.27 Å", "energy_meV_per_magnetic_atom": 219}]}, "ground_state": {"method": "r²SCAN+U+rVV10", "program": "dft", "energy_above_hull_meV_per_atom": 38}, "notes_on_the_results": {"notes": ["By their coarse meshes of k-points, the list's energies can be several meV off.", "The pairs that Br or Cl bridges at over 140° are Cr–Cl–Cr at 4.89 Å (180°); and Cr–Br–Cr at 5.29 Å (180°).", "This is the lowest state found from seven collinear starts. The list's distances and energies, per Cr, are from rougher runs with fewer k-points, on the structure relaxed from parallel spins. With the two compared states relaxed and with the full k-points, the best other state of short period (spins opposed in half of the pairs at 4.90 Å and none at 5.27 Å) lies 80 meV per Cr higher. An order that turns over less often, as with two layers up and two down, or unevenly, as with one spin in four, lies closer to parallel spins, at +43 meV per Cr with the full k-points, but isn't counted as the best other state. The list leaves out further states, from +179 up.", "The Cr ions lie on a symmetry axis and, by a rough count from the net moment, may have their d level partly filled, and no run started from a Jahn–Teller distortion that alternates from ion to ion. So r²SCAN+U+rVV10 could have missed a gap that needs such a distortion, or an order of the orbitals or charges.", "The electrons with a U may settle in several states, and this is the lowest that a search found in this cell.", "It is a half-metal, with its gap in the minority spin.", "The crystal comes out as a metal with its U, which suits insulators: a U favours moments, and an order of charges or orbitals that would open a gap can be missed."]}}